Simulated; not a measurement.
{"material": "amorphous SiO₂/largely crystalline HfO₂ with an oxide layer of Mo, at 3.6×10¹⁴ cations/cm²", "family": "thinner and thicker dipole layers between amorphous silica and largely crystalline hafnia", "design": {"dopant": "Mo", "codopant": null, "share": 50, "cations": 4}, "added_cations_1e14_per_cm2": {"Mo": 3.63}, "method": "Learned potentials made this structure. NEP89 quenched the two films, and PET-MAD relaxed them, and then, with every mass set to 25 u, melted the middle of the stack at 5000 K, held it at 3200 K for 4.5 ps, cooled it to 1400 K in 9 ps and then to 100 K, and relaxed it. r²SCAN at 500 eV (PAW, Γ point, dipole correction) then relaxed it for up to 12 steps, towards 0.12 eV/Å. Atoms tagged 0 stayed where the potentials put them, and those tagged 2 moved as one body. The undoped stacks' and crystalline oxides' values were calculated beforehand in the DFT code, with the same PAW files. A threshold shift is the vacuum step of a blank, which is the same stack with a layer of HfO₂, less this stack's. The blank's layer has as many cations as this one. What HSE06 adds to the blank is taken from a blank with eight. No cell was tested for whether bonds still join the silica to the hafnia.", "check_against_measurements": "At this dose the method failed its check. With La, Al and Y, mean shifts from the blank were 0.165 V off, where predicting no shift gives 0.166, though the three came out in the measured order. From the stack with no layer, which wasn't the check's zero, they were 0.05 V off. The measured values were interpolated or scaled from other doses, and the other elements and quantities are unchecked at this one. No measured shift was compared for Mo.", "limits": "There is no silicon channel, gate metal or fixed charge, and the layer was put at the interface by hand. The potentials have no explicit long-range electrostatics. PET-MAD's energies favour large dipoles more than r²SCAN's do, so it probably exaggerates differences between layers. The slab's free faces can set its gap. The melt's height is fixed by an assumed volume for each oxide, which the added thickness mostly repeats.", "note": "This is one small glass. Its step scatters from glass to glass by 0.6 to 1.2 V, depending on the layer, so only the mean of many is a prediction. A state's shares are as the DFT code divides it among the atoms, and another division would give other shares.", "zero_of_the_shifts": "The blank only adds HfO₂ to HfO₂, which should shift nothing, yet its vacuum step lies 0.21 ± 0.05 V from that of the stack with no layer, for an unknown cause. So the zero of these shifts is unsure by about that much, and those from the blank were mostly more negative than the measured ones. This layer's mean shift is negative from the blank and positive from the stack with no layer, so the calculation doesn't show which way it moves a threshold.", "r2SCAN": {"vacuum_step_hafnia_less_silica_eV": -1.062, "slab_gap_eV": 2.628, "highest_filled_state_shares": {"Si": 0.0, "O": 0.96, "Hf": 0.04, "Mo": 0.0}, "lowest_empty_state_shares": {"Si": 0.01, "O": 0.38, "Hf": 0.03, "Mo": 0.58}, "threshold_shift_V": -0.294, "largest_force_left_eV_per_angstrom": 0.108, "dopants": {"Mo": {"effective_coordination_number": 3.96, "oxygen_bond_angstrom": 1.782, "share_of_its_oxygens_on_Si": 0.12, "share_of_its_oxygens_on_Hf": 0.69}}, "Si_O_Si_bridges": 45, "oxygens_on_one_Si": 6, "O_O_bonds": 0}, "structure_from_the_learned_potentials": {"cell_angstrom": [10.5, 10.5, 29.0], "elements": "Si Si O O O O Si Si O Si Si Si O O Si O O O O O Si Si Si O Si Si O O Si Si O Si O O O O O Si Si O O O O O O O O O O O Si O Si O O O Si O O O Si O O O O O O O O Si Si O O O O O O O O Hf Hf O Hf Hf O O Hf O O Hf Hf O O O Hf O O O O O O O Hf O O Hf Hf Hf Hf O O Hf Hf O O O Hf Hf O O O O O O Hf O O Hf Hf O O O O Hf O O Hf O O O Hf O Hf O O O O O Mo Mo O O O Mo O Mo O O O O", "tags": "0101000101110111110101010110000011101111000110111011010110100001100110101222221122222221122112121212111111122221122122211121221212122111112211111111111111111111", "positions_angstrom": [[0.085, 1.847, 6.443], [1.132, 8.288, 9.529], [5.733, 1.923, 9.106], [1.772, 1.508, 11.23], [9.48, 2.924, 5.812], [9.494, 8.159, 6.383], [8.336, 3.964, 6.439], [1.446, 0.019, 11.862], [6.788, 7.422, 6.154], [2.884, 2.706, 11.383], [6.922, 1.864, 10.202], [3.859, 9.522, 13.533], [6.843, 3.628, 5.864], [3.312, 6.333, 11.892], [4.569, 7.301, 11.488], [2.324, 3.955, 12.273], [5.999, 6.662, 11.995], [9.685, 1.874, 14.498], [8.656, 5.58, 6.335], [4.73, 7.147, 17.142], [0.212, 9.227, 6.734], [9.721, 5.663, 13.387], [4.4, 2.756, 8.711], [9.175, 4.313, 12.699], [8.275, 7.118, 6.815], [8.802, 7.22, 9.869], [1.517, 9.314, 10.74], [4.267, 8.167, 5.372], [3.259, 9.254, 6.122], [3.869, 7.798, 8.49], [1.657, 8.867, 6.011], [5.261, 3.991, 6.125], [8.907, 1.862, 12.034], [8.251, 5.885, 10.666], [8.542, 6.779, 13.113], [4.216, 2.88, 5.5], [4.396, 8.666, 12.281], [5.464, 1.321, 12.652], [7.581, 6.894, 11.808], [3.465, 3.243, 9.95], [1.594, 2.156, 5.894], [10.28, 0.24, 6.247], [2.362, 7.375, 8.918], [4.678, 7.69, 9.907], [4.163, 2.058, 12.093], [8.092, 7.309, 8.435], [8.305, 1.508, 9.409], [2.511, 10.25, 13.03], [7.236, 3.332, 10.895], [3.715, 9.208, 7.693], [8.771, 3.374, 11.481], [8.027, 8.229, 10.933], [5.203, 6.975, 6.051], [5.751, 1.773, 16.337], [8.313, 3.641, 8.02], [6.356, 8.818, 15.35], [9.359, 0.941, 13.247], [0.012, 2.103, 8.045], [10.413, 7.285, 9.927], [4.516, 6.73, 7.491], [3.172, 1.799, 6.171], [5.078, 5.465, 5.426], [3.427, 1.845, 7.782], [0.748, 5.994, 12.876], [9.815, 3.531, 10.227], [3.462, 0.288, 5.615], [4.916, 3.97, 7.738], [5.018, 0.165, 13.685], [6.389, 0.874, 11.395], [9.313, 2.744, 8.913], [2.317, 5.48, 12.876], [0.502, 9.185, 8.353], [0.013, 10.492, 12.623], [4.454, 4.216, 21.815], [1.977, 2.461, 23.573], [4.786, 5.966, 23.627], [10.036, 2.459, 23.628], [1.977, 5.963, 23.574], [2.49, 7.915, 18.087], [2.897, 7.234, 16.068], [3.343, 9.463, 22.1], [7.226, 9.464, 23.572], [5.931, 7.712, 23.202], [0.68, 4.208, 23.203], [4.454, 0.714, 21.816], [1.926, 7.714, 21.614], [0.679, 7.71, 23.201], [3.218, 6.198, 19.946], [8.119, 10.483, 13.807], [0.682, 0.709, 23.203], [8.594, 9.462, 22.1], [6.276, 2.429, 13.559], [4.837, 4.55, 18.719], [9.706, 0.71, 21.815], [9.794, 6.763, 16.58], [7.176, 7.709, 21.614], [3.55, 8.644, 14.833], [1.977, 9.461, 23.573], [10.329, 0.272, 18.871], [7.228, 5.965, 23.574], [2.699, 5.352, 17.096], [9.063, 8.403, 15.498], [2.741, 4.317, 19.05], [7.697, 3.555, 15.583], [6.118, 6.848, 19.322], [1.303, 7.292, 19.54], [9.552, 4.148, 19.144], [3.342, 5.965, 22.1], [5.929, 0.712, 23.202], [4.785, 9.462, 23.627], [7.224, 2.461, 23.572], [4.427, 7.93, 19.014], [9.723, 3.23, 15.921], [10.037, 5.96, 23.625], [1.926, 4.212, 21.617], [3.933, 2.999, 14.722], [8.593, 2.459, 22.101], [8.593, 5.96, 22.1], [4.783, 2.466, 23.628], [10.071, 7.651, 18.515], [0.975, 2.948, 19.097], [2.876, 5.628, 14.452], [9.704, 4.208, 21.816], [9.215, 2.409, 17.723], [3.343, 2.464, 22.1], [7.176, 0.712, 21.616], [9.885, 4.848, 17.325], [5.928, 4.214, 23.203], [6.128, 3.506, 19.807], [7.173, 4.214, 21.617], [8.753, 5.884, 20.041], [1.926, 0.714, 21.615], [9.704, 7.711, 21.813], [8.029, 7.603, 19.317], [3.384, 9.395, 20.088], [5.29, 4.647, 15.965], [4.347, 0.573, 19.432], [2.959, 2.982, 17.307], [4.455, 7.714, 21.813], [10.036, 9.46, 23.627], [8.182, 0.847, 18.882], [0.89, 5.386, 19.387], [6.13, 5.727, 17.529], [7.919, 0.048, 16.997], [0.748, 1.482, 16.49], [3.775, 2.588, 19.979], [2.655, 0.585, 18.296], [6.2, 1.617, 19.146], [2.855, 3.925, 15.784], [7.817, 9.629, 15.434], [5.431, 9.612, 18.649], [1.222, 3.626, 15.262], [0.984, 7.403, 15.923], [6.013, 3.055, 15.285], [8.495, 2.547, 20.053], [1.041, 1.338, 18.174], [9.672, 5.372, 14.973], [7.36, 4.327, 18.521], [8.277, 9.533, 19.868], [7.795, 6.925, 17.378]]}, "structure_after_r2SCAN": {"cell_angstrom": [10.5, 10.5, 29.0], "elements": "Si Si O O O O Si Si O Si Si Si O O Si O O O O O Si Si Si O Si Si O O Si Si O Si O O O O O Si Si O O O O O O O O O O O Si O Si O O O Si O O O Si O O O O O O O O Si Si O O O O O O O O Hf Hf O Hf Hf O O Hf O O Hf Hf O O O Hf O O O O O O O Hf O O Hf Hf Hf Hf O O Hf Hf O O O Hf Hf O O O O O O Hf O O Hf Hf O O O O Hf O O Hf O O O Hf O Hf O O O O O Mo Mo O O O Mo O Mo O O O O", "tags": "0101000101110111110101010110000011101111000110111011010110100001100110101222221122222221122112121212111111122221122122211121221212122111112211111111111111111111", "positions_angstrom": [[0.085, 1.847, 6.443], [1.156, 8.296, 9.52], [5.733, 1.923, 9.106], [1.98, 1.454, 11.296], [9.48, 2.924, 5.812], [9.494, 8.159, 6.383], [8.336, 3.964, 6.439], [1.648, -0.051, 11.865], [6.788, 7.422, 6.154], [3.057, 2.678, 11.438], [6.946, 1.837, 10.18], [4.087, 9.462, 13.528], [6.843, 3.628, 5.864], [3.426, 6.334, 11.903], [4.699, 7.26, 11.47], [2.507, 3.91, 12.342], [6.106, 6.556, 11.968], [10.074, 1.81, 14.433], [8.656, 5.58, 6.335], [5.207, 6.972, 17.093], [0.212, 9.227, 6.734], [9.888, 5.58, 13.39], [4.4, 2.756, 8.711], [9.322, 4.242, 12.693], [8.275, 7.118, 6.815], [8.83, 7.203, 9.858], [1.667, 9.296, 10.699], [4.267, 8.167, 5.372], [3.259, 9.254, 6.122], [3.869, 7.798, 8.49], [1.657, 8.867, 6.011], [5.261, 3.991, 6.125], [9.047, 1.781, 12.043], [8.341, 5.835, 10.637], [8.682, 6.674, 13.109], [4.216, 2.88, 5.5], [4.643, 8.632, 12.27], [5.652, 1.285, 12.659], [7.694, 6.804, 11.818], [3.526, 3.243, 9.981], [1.594, 2.156, 5.894], [10.28, 0.24, 6.247], [2.362, 7.375, 8.918], [4.71, 7.672, 9.89], [4.381, 2.086, 12.114], [8.092, 7.309, 8.435], [8.32, 1.492, 9.378], [2.7, 10.123, 13.032], [7.317, 3.262, 10.942], [3.715, 9.208, 7.693], [8.865, 3.29, 11.504], [8.08, 8.171, 10.971], [5.203, 6.975, 6.051], [6.05, 1.597, 16.349], [8.313, 3.641, 8.02], [6.759, 8.674, 15.389], [9.603, 0.88, 13.232], [0.012, 2.103, 8.045], [10.438, 7.304, 9.933], [4.516, 6.73, 7.491], [3.172, 1.799, 6.171], [5.078, 5.465, 5.426], [3.427, 1.845, 7.782], [0.929, 5.923, 12.924], [9.864, 3.484, 10.226], [3.462, 0.288, 5.615], [4.916, 3.97, 7.738], [5.205, 0.134, 13.691], [6.492, 0.801, 11.359], [9.313, 2.744, 8.913], [2.508, 5.438, 12.916], [0.502, 9.185, 8.353], [0.201, 10.403, 12.577], [5.054, 4.059, 21.795], [2.577, 2.304, 23.553], [5.386, 5.809, 23.607], [10.636, 2.302, 23.608], [2.577, 5.806, 23.554], [2.973, 7.789, 18.074], [3.336, 7.118, 16.06], [3.943, 9.306, 22.08], [7.826, 9.308, 23.552], [6.531, 7.555, 23.182], [1.28, 4.051, 23.182], [5.054, 0.557, 21.796], [2.526, 7.557, 21.594], [1.279, 7.552, 23.181], [3.751, 6.063, 19.914], [8.405, 10.431, 13.874], [1.282, 0.552, 23.183], [9.194, 9.305, 22.08], [6.569, 2.318, 13.557], [5.357, 4.389, 18.716], [10.306, 0.553, 21.795], [10.237, 6.626, 16.569], [7.776, 7.552, 21.594], [3.876, 8.577, 14.838], [2.577, 9.304, 23.553], [10.847, 0.138, 18.807], [7.828, 5.808, 23.554], [3.171, 5.228, 17.098], [9.489, 8.272, 15.46], [3.253, 4.162, 19.044], [8.078, 3.32, 15.628], [6.62, 6.733, 19.286], [1.822, 7.139, 19.541], [10.089, 4.002, 19.118], [3.943, 5.808, 22.08], [6.529, 0.555, 23.182], [5.385, 9.305, 23.607], [7.824, 2.304, 23.552], [4.941, 7.807, 18.938], [10.129, 3.106, 15.91], [10.637, 5.803, 23.605], [2.526, 4.055, 21.597], [4.306, 2.89, 14.727], [9.193, 2.302, 22.081], [9.194, 5.803, 22.08], [5.383, 2.309, 23.608], [10.578, 7.476, 18.512], [1.471, 2.789, 19.092], [3.196, 5.549, 14.44], [10.304, 4.051, 21.796], [9.709, 2.274, 17.704], [3.943, 2.308, 22.08], [7.776, 0.554, 21.596], [10.422, 4.71, 17.298], [6.528, 4.056, 23.183], [6.666, 3.358, 19.804], [7.774, 4.057, 21.597], [9.292, 5.725, 20.029], [2.526, 0.558, 21.595], [10.304, 7.554, 21.793], [8.557, 7.441, 19.315], [3.962, 9.264, 20.068], [5.708, 4.501, 15.97], [4.856, 0.44, 19.344], [3.352, 2.846, 17.29], [5.055, 7.557, 21.793], [10.636, 9.303, 23.607], [8.718, 0.7, 18.883], [1.419, 5.235, 19.389], [6.609, 5.573, 17.516], [8.382, -0.09, 17.005], [1.207, 1.352, 16.417], [4.293, 2.435, 19.954], [3.145, 0.436, 18.231], [6.737, 1.468, 19.164], [3.24, 3.826, 15.782], [8.224, 9.482, 15.455], [5.887, 9.493, 18.485], [1.607, 3.55, 15.247], [1.427, 7.258, 15.929], [6.374, 2.887, 15.314], [9.062, 2.392, 20.038], [1.544, 1.217, 18.097], [9.899, 5.272, 14.973], [7.875, 4.189, 18.52], [8.812, 9.374, 19.844], [8.279, 6.775, 17.373]]}, "run_times": ["melt and quench of 2 cells with the learned potential PET-MAD, 64 runs (160 atoms): 2,015 to 5,347 s each on 4 vCPUs (AMD EPYC, Intel Xeon).", "r²SCAN relaxation, 128 runs (160 atoms): 120 to 696 s each on 16 vCPUs (AMD EPYC, Intel Xeon).", "HSE06 single point, 4 runs (160 atoms): 704 to 788 s each on 16 vCPUs (AMD EPYC, Intel Xeon)."]}